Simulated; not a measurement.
{"formula": "MgSnAsP", "space_group": "Cc", "property": "Raman spectrum", "method": {"name": "harmonic modes at Γ, from force constants by displacements in r²SCAN+rVV10, and Born charges and Raman tensors by perturbation theory in r²SCAN, with Placzek's formula for a powder's areas at 532 nm and 300 K, off resonance", "program": "The DFT code, with our own scripts for the modes, their symmetries and their areas", "known_error": "In our tests on 40 insulators, half of 110 measured Raman lines were met within 1.4%, and nine in ten within 7%; the line of largest area was the one that is measured strongest in 8 of 10 crystals (whose spectra we took from memory), and no efficiency was set against a measured one."}, "notes": ["Strongest means of largest area. Widths aren't calculated, and a narrow line may stand taller.", "Only a few kinds of bond are examined in naming a mode's motion, so it may also stretch others.", "Stability away from Γ wasn't calculated.", "The values leave out spin–orbit coupling.", "The remaining notes are on the crystal's structure and ground state.", "The gap in r²SCAN+rVV10 is typically 20 to 30% too narrow, by our tests."], "caution": "Some of these results are doubtful; see the notes after them.", "structure": {"cell": {"a": 8.455, "b": 8.457, "c": 7.181, "beta": 125.78}, "sites": [["Mg", "4a", 0, 0.1332, 0], ["Sn", "4a", 0.0102, 0.3784, 0.5001], ["As", "4a", 0.131, 0.1234, 0.7495], ["P", "4a", 0.1301, 0.3782, 0.2507]], "relaxed_in": "r²SCAN+rVV10", "starting_structure": "a calculated one from the Open Quantum Materials Database"}, "values": {"lines_allowed_by_symmetry": 21, "strongest_line_cm-1": 201, "strongest_line_percent_of_area": 23, "strongest_line_efficiency_1e-9_per_cm_per_sr": 1800, "total_efficiency_1e-9_per_cm_per_sr": 7900, "lines": [{"frequency_cm-1": 74, "symmetry": "A′", "area_percent_of_strongest": 5, "kinetic_energy_and_motion": "Sn 45%, As 36%"}, {"frequency_cm-1": 74, "symmetry": "A″", "area_percent_of_strongest": 7, "kinetic_energy_and_motion": "Sn 46%, As 35%"}, {"frequency_cm-1": 100, "symmetry": "A′", "area_percent_of_strongest": 11, "kinetic_energy_and_motion": "Sn 44%, As 33%, Mg 15%"}, {"frequency_cm-1": 106, "symmetry": "A″", "area_percent_of_strongest": 55, "kinetic_energy_and_motion": "As 44%, Sn 32%, Mg 15%"}, {"frequency_cm-1": 107, "symmetry": "A″", "area_percent_of_strongest": 6, "kinetic_energy_and_motion": "Sn 56%, Mg 17%, As 16%"}, {"frequency_cm-1": 117, "symmetry": "A′", "area_percent_of_strongest": 47, "kinetic_energy_and_motion": "P 38%, Mg 38%, Sn 16%"}, {"frequency_cm-1": 201, "symmetry": "A′", "area_percent_of_strongest": 100, "kinetic_energy_and_motion": "As 57%, Sn 36%"}, {"frequency_cm-1": 210, "symmetry": "A″", "area_percent_of_strongest": 1, "kinetic_energy_and_motion": "Sn 53%, As 32%"}, {"frequency_cm-1": 212, "symmetry": "A″", "area_percent_of_strongest": 7, "kinetic_energy_and_motion": "As 72%"}, {"frequency_cm-1": 221, "symmetry": "A″", "area_percent_of_strongest": "<1", "kinetic_energy_and_motion": "As 42%, P 34%, Mg 18%"}, {"frequency_cm-1": 229, "symmetry": "A′", "area_percent_of_strongest": 41, "kinetic_energy_and_motion": "As 64%, Sn 34%"}, {"frequency_cm-1": 244, "symmetry": "A″", "area_percent_of_strongest": 7, "kinetic_energy_and_motion": "Mg 50%, Sn 31%, P 17%"}, {"frequency_cm-1": 245, "symmetry": "A′", "area_percent_of_strongest": 26, "kinetic_energy_and_motion": "Mg 55%, P 25%"}, {"frequency_cm-1": 283, "symmetry": "A″", "area_percent_of_strongest": 12, "kinetic_energy_and_motion": "Mg 74%, As 21%"}, {"frequency_cm-1": 285, "symmetry": "A′", "area_percent_of_strongest": 5, "kinetic_energy_and_motion": "Mg 72%, As 26%"}, {"frequency_cm-1": 322, "symmetry": "A″", "area_percent_of_strongest": 22, "kinetic_energy_and_motion": "P 88%; stretches Sn–P"}, {"frequency_cm-1": 324, "symmetry": "A′", "area_percent_of_strongest": 39, "kinetic_energy_and_motion": "P 62%, Mg 29%; stretches Sn–P and Mg–P"}, {"frequency_cm-1": 325, "symmetry": "A″", "area_percent_of_strongest": 16, "kinetic_energy_and_motion": "Mg 49%, P 48%; stretches Mg–P"}, {"frequency_cm-1": 330, "symmetry": "A′", "area_percent_of_strongest": 27, "kinetic_energy_and_motion": "P 81%; stretches Sn–P"}, {"frequency_cm-1": 353, "symmetry": "A′", "area_percent_of_strongest": 4, "kinetic_energy_and_motion": "P 51%, Mg 48%; stretches Mg–P"}, {"frequency_cm-1": 357, "symmetry": "A″", "area_percent_of_strongest": 6, "kinetic_energy_and_motion": "P 60%, Mg 37%; stretches Mg–P"}], "optical_modes_by_where_symmetry_allows_them": {"Raman and infrared": "10A′ + 11A″"}, "mean_electronic_permittivity": 8.82}, "ground_state": {"method": "r²SCAN+rVV10", "program": "dft", "energy_above_hull_meV_per_atom": 2, "magnetic_order": "none"}, "notes_on_the_results": {"notes": ["In the vibration at 201 cm⁻¹, with the largest move of an atom taken as 0.1 Å, the first-order changes of length include +0.02 Å for Sn–P (2.52 Å long), +0.05 Å for Mg–P (2.54 Å long), −0.10 to −0.09 Å for Sn–As (2.60 Å long) and +0.02 to +0.03 Å for Mg–As (2.61 Å long).", "With a least direct gap of only 1.37 eV in r²SCAN+rVV10, the Raman strengths are rough, and in our test a gap of 1.2 eV gave ZnO the wrong strongest line. They grow fast as a gap narrows, so any error in the gap shows in them, and a laser of 2.33 eV that is near the real gap, or above it, gives other strengths, by resonance.", "Polar modes are given at their transverse frequencies, with only the Raman area that is scattered within about 15 cm⁻¹ of those. Their longitudinal and oblique waves scatter at other frequencies, up to 375 cm⁻¹, and are left out of the lines, the total and the shares."]}, "run_times": {"this_property": ["r²SCAN+rVV10 finite-difference Γ-point phonons with their ground state (8 atoms, 120 k-points): 2.0 min on 16 vCPUs (AMD EPYC).", "r²SCAN DFPT permittivity and Born charges with their ground state (8 atoms, 120 k-points, 420-point k-mesh for the density and further k-points of its own for the field's response): 99 s on 16 vCPUs (AMD EPYC).", "r²SCAN DFPT Raman tensors and χ⁽²⁾ with their ground state (8 atoms, 4×4×4 k-mesh, 648-point k-mesh for the density and further k-points of its own for the field's response): 13 min on 16 vCPUs (AMD EPYC).", "Together these used 4.4 vCPU-hours."]}}